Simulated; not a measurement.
{"property": "migration barrier of a dopant or an impurity", "host": "Si3N4", "host_structure": "β-phase", "guest": "V", "defect": "interstitial V", "charge": 2, "unpaired_electrons": 3, "choice_of_charge": "A rough first look in r²SCAN tried the charges +5, +4, +3 and +2, and set aside +5 and +4, for which it had no lowest form that held its carriers. This one was taken as the lowest of the rest over part of the gap. It needn't be the stable one at a given Fermi level.", "definition": "The highest point of the lowest path that was found on which the guest can travel without end in at least one direction, counted from the defect's lowest form (a form is a relaxed local minimum), at a fixed charge and spin. As for diffusion in equilibrium, the path needn't pass through that form, though a guest that starts there has to get out of it first. The guest may take a host atom's site while that atom stays beside it (within 3.3 Å for the lowest form, unless the path has a lower one, and about 4.3 Å on the way, or 0.3 Å more in the larger cell). It leaves out the energy to form the defect, and any trapping at others.", "method": "Plane-wave PAW DFT in our DFT code, on the host's r²SCAN lattice, with the supercell fixed and all atoms free. Forms were relaxed from many starts and joined by climbing-image elastic bands, in r²SCAN at 420 eV, in 126 sites with one mean-value k-point. The search then went on from its low forms and hops in 280 sites with the Γ point. In all it took 114 relaxations and 73 bands in r²SCAN. r²SCAN's barrier is from single points on the deciding structures, at 520 eV with one mean-value k-point. HSE06's adds to each of those the change from r²SCAN to HSE06 in the 126-site cell, where both relaxed the forms and the bands. HSE06 had no search of its own. The number of unpaired electrons was held, and a path on which it changes could be lower. A charged cell has a uniform background, and no correction, which would nearly cancel in a barrier. There is no zero-point, thermal, spin–orbit or added dispersion term.", "known_errors": "Against measured barriers of interstitials, r²SCAN missed 13 in covalent semiconductors, mostly silicon, by 0.11 eV on average (at worst 0.75 too low); 5 of H, Li and He in TiO₂, SnO₂ and In₂O₃ by 0.42 eV on average (at worst 1.15 too low); and 10 loosely measured ones, most in nitrides, by 0.43 eV on average (at worst 1.15 too low). HSE06 did about as well. None was of a halogen or in HfO₂, ZrO₂ or Al₂O₃, and a measured barrier can include trapping or be along a harder direction. The search can miss a lower form or path. A second one, with other random starts and twice the effort, moved 3 of 97 barriers by over 0.1 eV. VASP, on the same structures, came within 0.02 eV of 18 r²SCAN barriers of closed-shell defects in hosts with a gap, on average, and 0.11 at worst.", "migration_barrier_eV": {"r2SCAN": 0.98, "HSE06": 0.99}, "r2SCAN_barrier_is_for_travel": "along [0 0 1]", "directions": {"about": "These are r²SCAN's as relaxed, and those by extent count from form A. Directions and planes are in the conventional cell, and stand for their equivalents, which together may span more dimensions than one path does. All but the lowest had a lighter search, and so are upper bounds.", "r2SCAN_barriers_by_extent_of_travel_eV": {"along [0 0 1]": 0.98}}, "path": {"about": "Structures and energies here are r²SCAN's as relaxed, before the final single points, and energies count from form A. A letter stands for all of a form's copies by symmetry, and a hop may be taken either way. Up to five of the lowest forms are listed, with those on the path. Other atoms than those named may lie well off their sites.", "forms": {"A": {"r2SCAN_energy_eV": 0.0, "is": "V between the sites. Nearest to the guest are 6 N at 2.36 to 2.37 Å and at least 6 Si at 2.84 Å."}, "B": {"r2SCAN_energy_eV": 0.95, "is": "V between the sites. Nearest to the guest are 4 N at 2.20 to 2.36 Å, 1 Si at 2.50 Å and 1 N at 2.61 Å."}, "C": {"r2SCAN_energy_eV": 4.49, "is": "V between the sites. Nearest to the guest are 6 N at 2.01 to 2.31 Å and 5 Si at 2.23 to 2.47 Å."}, "D": {"r2SCAN_energy_eV": 4.53, "is": "V 0.8 Å from a site of Si, with a displaced Si atom 2.4 Å from it. Nearest to the guest are 1 N at 1.77 Å and 3 N at 2.00 to 2.15 Å."}, "E": {"r2SCAN_energy_eV": 4.7, "is": "V between the sites, with a displaced Si atom 2.7 Å from it. Nearest to the guest are 1 N at 1.78 Å and 4 N at 2.04 to 2.18 Å."}}, "hops": [{"hop": 1, "between": ["A", "B"], "largest_moves": "V by 0.8 Å", "r2SCAN_energies_along_it_eV": [0.0, 0.11, 0.55, 0.98, 0.95], "is_the_highest": true, "its_moments_or_occupations_change_on_the_way": true}], "a_sequence_of_hops_that_repeats": [1, 1], "at_the_highest_saddle": "Nearest to the guest are 5 N at 2.16 to 2.56 Å and 1 Si at 2.55 Å."}, "other_spins_with_energies_over_this_lowest_form": [{"unpaired_electrons": 1, "lowest_form_eV": {"r2SCAN_in_the_smaller_cell": 0.84}, "top_of_its_path_eV": {"r2SCAN_in_the_smaller_cell": 1.9}}], "r2SCAN_as_relaxed_by_sites_in_the_supercell_eV": {"126": 0.99, "280": 0.98, "126, for the larger cell's form and saddle": 0.99}, "structures": {"about": "The cells are the host's r²SCAN ones. The atoms are those within 4.5 Å of the guest, in Å from it, as r²SCAN relaxed them. The saddle needn't lie beside the lowest form.", "space_group": "P6_3/m (176)", "conventional_cell_ang": [[7.605, 0.0, 0.0], [-3.803, 6.587, 0.0], [0.0, 0.0, 2.906]], "supercell_ang": [[0.0, 0.0, 14.528], [15.211, 0.0, 0.0], [-7.606, 13.173, 0.0]], "lowest_form": ["V 0.00 0.00 0.00", "N -2.24 0.20 -0.72", "N 0.95 -2.04 -0.72", "N -1.29 -1.84 0.72", "N -0.95 2.04 0.72", "N 2.25 -0.20 0.72", "N 1.30 1.84 -0.72", "Si -2.24 -1.57 -0.75", "Si -2.48 1.16 0.75", "Si 0.23 -2.73 0.75", "Si -0.23 2.73 -0.75", "Si 2.48 -1.16 -0.75", "Si 2.25 1.57 0.75", "N -1.39 -1.98 -2.19", "N -2.41 0.21 2.19", "N -1.02 2.19 -2.19", "N 1.02 -2.19 2.19", "N 1.39 1.98 2.19", "N 2.41 -0.21 -2.19", "Si -2.41 1.16 -2.20", "Si 0.20 -2.67 -2.20", "Si -2.21 -1.51 2.20", "Si -0.20 2.67 2.20", "Si 2.41 -1.16 2.20", "Si 2.22 1.51 -2.20", "N -2.38 0.20 -3.63", "N 1.02 -2.16 -3.63", "N -1.37 -1.96 3.63", "N 1.37 1.96 -3.63", "N -1.01 2.16 3.63", "N 2.38 -0.20 3.63", "N -3.82 -2.20 -0.71", "N -3.81 2.21 0.72", "N 0.00 -4.41 0.72", "N 0.00 4.41 -0.71", "N 3.82 -2.21 -0.71", "N 3.82 2.20 0.72"], "highest_saddle": ["V 0.00 0.00 0.00", "N -2.16 -0.06 0.15", "N 1.55 1.69 0.15", "N -0.76 1.80 -1.25", "N -0.75 1.81 1.56", "Si -0.01 2.55 0.16", "N 1.15 -2.28 0.16", "N -1.15 -2.13 -1.29", "Si -2.08 -1.84 0.16", "Si -2.30 0.92 -1.33", "N 2.57 -0.43 -1.29", "Si -2.27 0.91 1.63", "N -1.18 -2.19 1.61", "Si 2.67 -1.39 0.16", "N 2.58 -0.43 1.60", "Si 2.46 1.31 -1.32", "Si 2.45 1.30 1.63", "Si 0.41 -2.92 -1.31", "Si 0.40 -2.91 1.63", "N -2.22 -0.03 -2.76", "N 1.59 1.73 -2.75", "Si 0.01 2.41 -2.77", "N -2.21 -0.03 3.06", "N 1.21 -2.39 -2.75", "Si -2.03 -1.75 -2.77", "N 1.59 1.73 3.06", "Si 0.01 2.41 3.07", "Si 2.62 -1.39 -2.76", "N 1.21 -2.39 3.06", "Si -2.03 -1.76 3.08", "N 0.20 4.21 0.15", "Si 2.62 -1.39 3.07", "N -3.62 1.97 -1.29", "N -3.65 -2.46 0.15", "N -3.61 1.96 1.59"]}, "warnings_in_any_run_including_those_set_aside": {"cutoff_below_recommended": "The cutoff of 420 eV is below the recommended 500 eV.", "changed_orbitals": "An atom's p, d or f electrons moved to other orbitals or atoms between two SCF runs.", "changed_spin": "The magnetic moment of an atom or the cell changed by 0.4 Bohr magnetons between two SCF runs.", "neb_electronic_states": "The barrier may be based on energies from two different electronic states.", "neb_end_point": "The first end point is at least 0.576 eV higher than another geometry on the same side of the energy maximum, so the barrier from this end point is underestimated.", "lost_moment": "At image 5: An atom or the cell lost its initial magnetic moment.", "barrier_in_doubt": "The path is highest at an end point, so it has no barrier, to the accuracy of force_tolerance."}, "run_times": ["a first look at one charge, with several r²SCAN relaxations side by side, in our DFT code (127 atoms): 883 s on 16 vCPUs (AMD EPYC).", "a stretch of the search, which is many r²SCAN relaxations and elastic bands, in our DFT code, 9 runs (127 to 281 atoms): 1,213 to 11,033 s each on 16 vCPUs (AMD EPYC, Intel Xeon).", "r²SCAN single point, in our DFT code, 6 runs (127 atoms): 27 to 50 s each on 16 vCPUs (AMD EPYC, Intel Xeon).", "r²SCAN single point, at the higher cutoff and on the finer mesh, in our DFT code, 2 runs (281 atoms): 108 to 131 s each on 16 vCPUs (AMD EPYC).", "relaxations in r²SCAN and then in HSE06, in our DFT code (127 atoms): 238 s on 16 vCPUs (AMD EPYC).", "elastic bands in r²SCAN and then in HSE06, with their ends' relaxations, in our DFT code (127 atoms): 1,401 s on 16 vCPUs (AMD EPYC).", "HSE06 single point, in our DFT code (127 atoms): 165 s on 16 vCPUs (AMD EPYC)."]}